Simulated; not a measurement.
{"formula": "MgZr6Rh5", "space_group": "Immm", "property": "Bader charges", "method": {"name": "r²SCAN, with Bader's analysis of the density", "program": "our DFT code", "known_error": "In our tests on over 100 crystals, our DFT code's and VASP's mean charges of an element differed by 0.01 e in the median, and by about 0.3 e at most, in perchlorates, where our DFT code's match a calculation with all the electrons."}, "notes": ["Sites are numbered by element in the order of the structure's list, and are given only where an element's atoms differ by 0.05 e or more.", "A Bader charge is not an oxidation state: in a salt it's usually smaller, and in an alloy it also counts how the atoms share the space.", "Our own script averages the atoms' charges, and gives any maximum of the density on a bond between two like atoms of a non-metal or metalloid to those atoms.", "Electrons between the atoms, as in an electride, count as an atom's unless the density has a maximum there."], "structure": {"cell": {"a": 4.613, "b": 6.56, "c": 14.496}, "sites": [["Mg", "2a", 0, 0, 0], ["Zr", "4h", 0, 0.2373, 0.5], ["Zr", "8l", 0, 0.25, 0.1721], ["Rh", "2d", 0.5, 0, 0.5], ["Rh", "4i", 0, 0, 0.3316], ["Rh", "4j", 0.5, 0, 0.1393]], "relaxed_in": "r²SCAN", "starting_structure": "a calculated one from the Alexandria database"}, "values": {"mean_charges_e": {"Mg": 1.48, "Zr": 1.42, "Rh": -2.0}, "charges_of_unlike_sites_e": {"Rh1": -2.18, "Rh2": -1.71, "Rh3": -2.19}, "mean_basin_volumes_Å3": {"Mg": 5.8, "Zr": 14.8, "Rh": 25.0}}, "ground_state": {"method": "r²SCAN", "program": "our DFT code", "energy_above_hull_meV_per_atom": 84, "magnetic_order": "none"}, "run_times": {"this_property": ["Our DFT code, r²SCAN single point with Bader charges (12 atoms, 432 k-points): 17 s on 16 vCPUs (AMD EPYC)."]}}